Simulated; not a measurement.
{"material": "amorphous Fe₆₇Co₁₈Nb₈B₇", "nominal_atomic_percent": {"B": 7.0, "Co": 18.0, "Fe": 67.0, "Nb": 8.0}, "how_its_cells_were_made": "The learned potential PET-OMat-S 1.0 cooled 4 melts of about 100 atoms (starting temperature 2600 to 3300 K) at 71 to 90 K/ps, with its pressure corrected to DFT's, to 45% of their starting temperature, and then to 300 K in a few ps. VASP, in r²SCAN at one k-point, with collinear spin from a ferromagnetic start, then relaxed each glass's atoms and volume at 0 K. So fast a quench leaves more disorder than a real glass has, and the composition may really crystallise or unmix.", "cell": "Number 4 of 4. One cell's values scatter about the glass's.", "atoms_in_the_cell": {"B": 7, "Co": 19, "Fe": 69, "Nb": 8}, "structure": {"method": "A learned potential's quench, relaxed in r²SCAN by VASP.", "cubic_cell_side_angstrom": 10.679, "positions_angstrom": {"B": [[6.87, 1.24, 1.36], [9.3, 0.75, 4.07], [6.0, 8.25, 6.11], [2.07, 0.26, 4.08], [5.47, 6.81, 3.0], [0.02, 4.57, 8.31], [5.77, 4.26, 0.12]], "Co": [[6.26, 9.52, 4.48], [7.74, 4.34, 3.85], [6.12, 2.06, 10.17], [8.48, 2.68, 5.42], [2.55, 9.07, 3.27], [0.94, 1.4, 2.72], [9.89, 10.1, 5.86], [0.91, 7.78, 2.08], [3.78, 3.42, 6.03], [0.98, 10.08, 1.3], [8.89, 8.28, 9.69], [7.81, 0.39, 5.56], [10.41, 3.16, 1.04], [2.08, 4.68, 7.72], [7.55, 1.73, 3.3], [7.65, 10.55, 10.42], [4.52, 8.67, 9.55], [3.73, 2.19, 10.49], [5.52, 1.35, 5.54]], "Fe": [[2.02, 6.41, 0.55], [5.95, 10.16, 6.81], [8.2, 10.22, 8.11], [5.51, 0.65, 3.08], [5.63, 6.18, 9.08], [7.13, 9.88, 2.04], [8.93, 4.97, 2.02], [7.17, 1.74, 7.57], [9.57, 1.31, 7.27], [2.51, 2.27, 8.35], [5.77, 3.14, 4.12], [6.36, 6.39, 6.71], [0.16, 2.55, 8.86], [9.75, 2.86, 3.33], [6.53, 8.47, 0.1], [9.9, 6.52, 0.49], [5.18, 0.04, 0.71], [4.28, 4.04, 9.01], [5.02, 6.69, 0.77], [9.98, 7.64, 5.37], [1.23, 1.53, 0.18], [3.98, 10.26, 4.72], [1.14, 0.41, 7.61], [8.6, 2.02, 9.69], [5.09, 2.66, 1.74], [6.78, 8.3, 8.35], [1.35, 7.21, 4.33], [2.08, 7.1, 6.85], [8.96, 3.72, 7.48], [4.16, 5.56, 7.03], [3.59, 10.4, 7.43], [6.99, 3.95, 9.06], [9.41, 4.36, 10.04], [0.7, 3.14, 6.51], [2.65, 1.36, 5.94], [7.4, 5.74, 0.13], [2.42, 2.9, 1.75], [9.6, 7.01, 3.18], [0.23, 9.65, 3.58], [6.35, 3.9, 6.58], [7.41, 7.26, 2.03], [4.81, 1.95, 7.79], [10.34, 4.86, 4.58], [3.13, 0.43, 1.98], [0.4, 1.17, 5.09], [3.62, 1.91, 3.8], [0.56, 6.44, 9.04], [6.06, 4.98, 2.24], [2.33, 5.2, 5.24], [5.65, 10.64, 9.06], [7.04, 7.21, 4.41], [1.76, 9.44, 5.74], [3.17, 6.5, 9.19], [3.34, 6.62, 2.67], [5.25, 5.38, 4.69], [8.54, 9.37, 3.85], [2.91, 0.09, 9.84], [1.6, 3.14, 4.23], [8.0, 8.55, 6.29], [3.64, 4.29, 3.31], [4.36, 8.03, 7.42], [0.7, 8.36, 10.39], [5.01, 8.8, 2.56], [3.76, 4.69, 0.83], [9.38, 8.86, 1.32], [8.33, 5.54, 5.72], [7.6, 3.26, 1.05], [0.06, 5.78, 6.66], [2.19, 8.81, 8.59]], "Nb": [[8.53, 6.15, 8.34], [9.33, 0.77, 1.66], [1.02, 5.1, 2.46], [4.08, 7.58, 4.96], [10.47, 8.51, 7.65], [1.56, 4.21, 10.17], [10.34, 10.59, 9.71], [3.12, 8.66, 0.78]]}}, "density": {"method": "The volume that VASP's r²SCAN gave after the learned potential's quench.", "known_error": "Against 31 measured amorphous metals it was 3% high on average, and its root-mean-square error in a change was 9%.", "g_per_cm3": 7.9}}